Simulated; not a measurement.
{"formula": "BaSc2(SeO3)4", "space_group": "P-1", "property": "surface energy and band edges", "of": {"face": "(0 1 0)", "termination": "half a plane of Sc, with Se at 0.34 Å beneath it as cut"}, "method": {"name": "r²SCAN on a slab", "program": "dft"}, "notes": ["The cut leaves half of one plane on each side, and a face that ends in a whole plane can have very different values.", "The cut breaks 7.0 Sc–O (2.07 to 2.16 Å) bonds per nm², for the two new faces together.", "The slab is bare and stoichiometric. A learned potential (PET-OMat) chose its cut and starting positions, from which r²SCAN relaxed it, with its middle held.", "The remaining notes are on the crystal's structure and ground state.", "The gap in r²SCAN is typically 20 to 30% too narrow, by our tests."], "caution": "Some of these results are doubtful; see the notes after them.", "structure": {"cell": {"a": 5.374, "b": 7.079, "c": 7.975, "alpha": 85.67, "beta": 89.52, "gamma": 85}, "sites": [["Ba", "1a", 0, 0, 0], ["Sc", "1b", 0, 0, 0.5], ["Sc", "1e", 0.5, 0.5, 0], ["Se", "2i", 0.0063, 0.5479, 0.735], ["Se", "2i", 0.4766, 0.1992, 0.687], ["O", "2i", 0.0231, 0.7119, 0.5721], ["O", "2i", 0.16, 0.6424, 0.8936], ["O", "2i", 0.2459, 0.9359, 0.2999], ["O", "2i", 0.2744, 0.03, 0.6782], ["O", "2i", 0.2976, 0.4155, 0.2095], ["O", "2i", 0.4368, 0.241, 0.895]], "relaxed_in": "r²SCAN", "starting_structure": "a calculated one from the Open Quantum Materials Database", "slab": {"atoms": 76, "thickness_A": 14.1, "surface_cell": {"a": 7.97, "b": 10.75, "gamma": 89.5}}}, "values": {"surface_energy_J_per_m2": null, "ionisation_energy_eV": null, "electron_affinity_eV": null}, "ground_state": {"method": "r²SCAN", "program": "dft", "energy_above_hull_meV_per_atom": 0, "magnetic_order": "none"}, "notes_on_the_results": {"notes": ["More than 3.5 Å below the face, neighbouring atoms move 0.6 Å against each other as the slab relaxes, so it may no longer be a piece of this crystal. So its figures are unreliable, and none is given as a value."], "on_the_method": {"known_error": "None applies, since it gives no value."}}, "run_times": {"this_property": ["The learned potential PET-OMat, first guess at the structure, which DFT may not use (19 atoms): 14 s on 4 vCPUs (AMD EPYC).", "The learned potential PET-OMat, screening and relaxations of candidate slabs, 3 runs (at most 128 atoms): from 4.4 min (1 face) to 19 min (14 faces) on 16 vCPUs (AMD EPYC), summing to 30 min.", "r²SCAN relaxation in a fixed cell, 4 runs (cell with vacuum): from 55 s (76 atoms, 4 k-points, 7 steps) to 2.8 min (114 atoms, 4 k-points, 9 steps) on 16 vCPUs (AMD EPYC), summing to 6.4 min.", "r²SCAN single point, 8 runs: from 11 s (38 atoms, 20 k-points) to 70 s (76 atoms, 9 k-points, cell with vacuum) on 16 vCPUs (AMD EPYC), summing to 4.8 min.", "r²SCAN single point with band energies (114 atoms, 9 k-points, bands at 17 k-points, cell with vacuum): 2.4 min on 16 vCPUs (AMD EPYC).", "r²SCAN single point with band energies, 2 runs (19 atoms, 24 k-points, bands at 1 k-point): 16 s each on 4 vCPUs (AMD EPYC).", "HSE06 single point with band energies (19 atoms, 24 k-points, bands at 5 k-points): 32 s on 16 vCPUs (AMD EPYC).", "HSE06 single point (76 atoms, 4 k-points, cell with vacuum): 41 min on 32 vCPUs (AMD EPYC).", "Together these used 34 vCPU-hours.", "These runs were for 3 cuts of its faces together."]}}